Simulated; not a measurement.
{"what": "The passage of one V atom through monolayer InSe with one Se vacancy in the upper face.", "series": ["Metals through monolayer InSe with one Se vacancy in the upper face (the metal changes)", "V through openings in monolayer InSe (the opening changes)", "V through sheets with one chalcogen vacancy in the upper face (the sheet changes)"], "method": "Plane-wave PAW DFT in our DFT code, with a smooth cutoff about 450 eV, Gaussian smearing of 0.01 eV, a dipole correction and a search for lower electronic states at each minimum and top. Structures, and every value that names no other method, are from r²SCAN+rVV10 on Γ alone, at its own lattice constant. The values of HSE06+rVV10, rev-vdW-DF2, RPBE are single points at those structures, and not their own minima or saddles. HSE06's rVV10 has our DFT code's own fitted damping. RPBE has no dispersion. Each value under energies includes the change that r²SCAN+rVV10 gave on a Γ-centred 3×3 k-mesh. The periodic cell is neutral, with one guest, and the sheet free-standing, with no substrate, metal film or field. Energies are static, with no zero-point or thermal terms, and with collinear spin and no spin–orbit coupling.", "search": "The learned potential PET-MAD-S 1.6 proposed the structures: it dropped the atom on up to ten spots of each face (or of one, where they're alike) and put it at 16 random places in the sheet, all within 2.9 Å of the defect's middle, and relaxed 5 ways through, of which 1 had its minima relaxed in DFT. The minima and tops given here were then relaxed in r²SCAN+rVV10, with every atom free and the cell fixed, the tops by a climbing elastic band. The atom was also dropped into the widest channel in r²SCAN+rVV10 itself. The path is the lowest over all those hops, which may be joined through copies by symmetry. Hops that looked far lower than the highest weren't climbed. No path was tried on which the atom stays behind in place of one of the sheet's, so a lower route may exist.", "lab_check": "The barriers are unchecked, as we found no measured one for a metal's passage through a known opening. Against related measurements, mostly on supported sheets or bulk crystals, r²SCAN+rVV10 missed two of our marks. Taking a top under the free atom's energy plus 0.3 eV as passable, it gave 4 of 5 reported outcomes (3 of them inferred with DFT's help), but not the only one that was blocked, Au at bilayer silica. For K on graphene it gave a binding 46% (0.46 eV) stronger, and a height just over 7% lower, than those on graphite, against marks of 25% and 7%. It met our marks on 6 bond lengths in graphene's holes (1.2% off on average; 4 are EXAFS fits of N-doped carbon powders) and on adatoms' sites and magnetism (5 of 6 right, but not Co's site).", "known_errors": "The search can miss a lower path or minimum. A second one, with other random starts and twice the effort, moved 5 of 58 random cases' barriers by over 0.1 eV: one down by 0.4 eV (53%), and four up by 8 to 14%. Another learned potential led DFT to a barrier over 0.1 eV lower in 2 of 27 (by 4 to 5%), and to such a deeper minimum in 1 of 28 (by 7% of its binding). Cells about twice as large moved 10 barriers by 0.05 eV on average (1.5% of their mean, but 45% of the smallest), and their binding energies by up to 7%, though the cases that depend most on the k-mesh weren't among them. In 4 cases VASP, on the same structures, differed by up to 0.02 eV in the barrier (at most 8%) and up to 0.13 eV in the binding energy (29% of that one).", "definitions": "A minimum counts if the guest has pulled none of the sheet's atoms from its place and lies within 3.7 Å of the defect's axis, or else only where no other was found. A landing is the lowest such one that an atom dropped from that side relaxed into, which can lie within the sheet, or at which the proposed paths stopped at over 3.2 Å from the middle on that side, if the way from there has the same top. A barrier is the path's top over that landing, so it leaves out the energy to get away again afterwards. The binding energy is the free atom's and the empty sheet's, less that of the deepest minimum that counts, which needn't lie on the path. A height is over the sheet's middle plane, as that lies about the atom. The solid metal is bcc V. An atom is out of its place if it has lost over half of its bonds or, except at a landing, if the guest has taken its site. Such exchanges weren't searched for, and can lie much deeper.", "empty_sheet": {"cell": "In32Se31", "unstrained_lattice_constant_A": 4.007, "faces_are_alike": false, "widest_straight_channel_radius_to_the_nuclei_A": 2.16, "cell_moment_muB": {"r²SCAN+rVV10": 0.0, "HSE06+rVV10": 0.0, "rev-vdW-DF2": 0.0, "RPBE": 0.0}, "highest_filled_and_lowest_empty_level_from_the_upper_vacuum_eV": {"r²SCAN+rVV10": [-5.92, -4.2], "HSE06+rVV10": [-6.11, -4.07]}, "about": "This is the lowest form that was found from starts near the plain cut. One whose atoms have hopped to other sites could be lower.", "largest_move_as_the_opening_relaxed_A": 0.35}, "free_atom_moment_muB": {"r²SCAN+rVV10": 5.0, "HSE06+rVV10": 5.0, "rev-vdW-DF2": 5.0, "RPBE": 5.0}, "outcome": "A trap lies on the path, out of which the atom has to climb about 0.9 eV in r²SCAN+rVV10, more than the barrier from above. On the way from below the atom meets a trap, out of which it has to climb about 0.8 eV in r²SCAN+rVV10, more than the barrier from that side. In r²SCAN+rVV10 the opening holds the atom 2.4 eV more tightly than the perfect sheet does, so getting away costs more than passing.", "energies": {"barrier_from_above_eV": {"r²SCAN+rVV10": 0.69, "HSE06+rVV10": 0.76, "rev-vdW-DF2": 0.37, "RPBE": 0.5}, "barrier_from_below_eV": {"r²SCAN+rVV10": 0.36, "HSE06+rVV10": 0.37, "rev-vdW-DF2": 0.3, "RPBE": 0.44}, "binding_energy_eV": {"r²SCAN+rVV10": 3.9, "HSE06+rVV10": 3.61, "rev-vdW-DF2": 4.1, "RPBE": 3.48}, "top_over_the_free_atom_eV": {"r²SCAN+rVV10": -2.22, "HSE06+rVV10": -1.98, "rev-vdW-DF2": -2.55, "RPBE": -1.89}, "top_over_the_deepest_minimum_eV": {"r²SCAN+rVV10": 1.68, "HSE06+rVV10": 1.63, "rev-vdW-DF2": 1.54, "RPBE": 1.59}, "deepest_minimum_over_the_solid_metal_eV": {"r²SCAN+rVV10": 1.01}, "top_over_the_solid_metal_eV": {"r²SCAN+rVV10": 2.69}, "deepest_minimum_over_an_adatom_on_the_perfect_sheet_eV": {"r²SCAN+rVV10": -2.44, "HSE06+rVV10": -2.25, "rev-vdW-DF2": -2.23, "RPBE": -2.21}, "top_over_an_adatom_on_the_perfect_sheet_eV": {"r²SCAN+rVV10": -0.76, "HSE06+rVV10": -0.62, "rev-vdW-DF2": -0.69, "RPBE": -0.62}}, "agreement": {"barrier_from_above": "The 4 functionals span 0.39 eV (57% of r²SCAN+rVV10's value), and agree on the sign.", "binding_energy": "The 4 functionals span 0.62 eV (16% of r²SCAN+rVV10's value), and agree on the sign.", "top_over_the_free_atom": "The 4 functionals span 0.66 eV (30% of r²SCAN+rVV10's value), and agree on the sign."}, "landing_from_above": {"height_A": 2.92, "nearest_neighbours_A": {"Se": [2.62, 2.68], "In": [2.72, 2.76]}, "guest_hirshfeld_moment_muB": 2.96, "guest_bader_charge_e": 0.86, "largest_move_of_a_sheet_atom_A": 0.51, "cell_moment_muB": {"r²SCAN+rVV10": 3.0, "HSE06+rVV10": 3.0, "rev-vdW-DF2": 3.0, "RPBE": 3.0}, "highest_filled_and_lowest_empty_level_from_the_upper_vacuum_eV": {"r²SCAN+rVV10": [-5.14, -4.36], "HSE06+rVV10": [-5.25, -3.94]}}, "landing_from_below": {"height_A": -3.06, "nearest_neighbours_A": {"Se": [2.44, 2.56, 2.61], "In": [2.67, 2.88]}, "guest_hirshfeld_moment_muB": 2.73, "guest_bader_charge_e": 1.02, "sheet_bonds_opened": ["In–Se from 2.65 to 3.69 Å"], "largest_move_of_a_sheet_atom_A": 1.02, "cell_moment_muB": {"r²SCAN+rVV10": 3.0, "HSE06+rVV10": 3.0, "rev-vdW-DF2": 3.0, "RPBE": 3.0}, "highest_filled_and_lowest_empty_level_from_the_upper_vacuum_eV": {"r²SCAN+rVV10": [-5.21, -4.46], "HSE06+rVV10": [-5.5, -4.33]}}, "deepest_minimum": {"height_A": -0.1, "nearest_neighbours_A": {"Se": [2.64], "In": [2.66, 2.66, 2.71, 2.76, 2.76, 2.83]}, "guest_hirshfeld_moment_muB": 2.62, "guest_bader_charge_e": 0.66, "largest_move_of_a_sheet_atom_A": 0.34, "cell_moment_muB": {"r²SCAN+rVV10": 3.0, "HSE06+rVV10": 3.0, "rev-vdW-DF2": 3.0, "RPBE": 3.0}, "highest_filled_and_lowest_empty_level_from_the_upper_vacuum_eV": {"r²SCAN+rVV10": [-5.32, -4.56], "HSE06+rVV10": [-5.42, -4.38]}}, "top_of_the_path": {"height_A": -1.97, "nearest_neighbours_A": {"Se": [2.43, 2.55, 2.61], "In": [2.62, 2.81, 2.85]}, "guest_hirshfeld_moment_muB": 2.7, "guest_bader_charge_e": 0.96, "sheet_bonds_opened": ["In–Se from 2.65 to 3.44 Å"], "largest_move_of_a_sheet_atom_A": 0.58, "cell_moment_muB": {"r²SCAN+rVV10": 3.0, "HSE06+rVV10": 3.0, "rev-vdW-DF2": 3.0, "RPBE": 3.0}, "highest_filled_and_lowest_empty_level_from_the_upper_vacuum_eV": {"r²SCAN+rVV10": [-5.26, -4.55], "HSE06+rVV10": [-5.36, -4.29]}, "energy_of_bending_the_sheet_alone_eV": 2.15}, "path": {"about": "From above to below, in r²SCAN+rVV10, without the finer mesh. Energies count from the landing from above, and the images' include the smearing's entropy.", "steps": [{"minimum_eV": 0.0, "height_A": 2.92, "nearest_neighbours_A": {"Se": [2.62, 2.68], "In": [2.72, 2.76]}}, {"hop": "climbed", "top_eV": 0.09, "images_height_A": [2.92, 2.97, 3.08, 3.19, 3.2], "images_eV": [0.0, 0.04, 0.09, 0.05, 0.03], "images_cell_moment_muB": [3.0, 3.0, 3.0, 3.0, 3.0]}, {"minimum_eV": 0.03, "height_A": 3.2, "nearest_neighbours_A": {"Se": [2.42, 2.48], "In": [2.85, 2.9, 3.13]}}, {"hop": "climbed", "top_eV": 0.51, "images_height_A": [3.2, 2.71, 2.01, 1.48, 0.97, 0.8, 0.61, 0.3, 0.14], "images_eV": [0.03, 0.29, 0.51, 0.45, 0.07, -0.05, 0.03, -0.1, -0.32], "images_cell_moment_muB": [3.0, 3.0, 3.0, 3.0, 3.0, 3.0, 3.0, 3.0, 3.0], "its_dips_relaxed": [{"minimum_eV": -0.05, "height_A": 0.78, "nearest_neighbours_A": {"Se": [2.61, 2.78], "In": [2.62, 2.75, 2.76, 2.95, 3.04]}}]}, {"minimum_eV": -0.32, "height_A": 0.14, "nearest_neighbours_A": {"Se": [2.58, 2.69], "In": [2.76, 2.77, 2.81, 2.88, 2.89, 3.14]}}, {"hop": "climbed", "top_eV": 0.56, "images_height_A": [0.14, -0.03, -0.46, -0.7, -1.0, -1.45], "images_eV": [-0.32, 0.01, 0.29, 0.56, 0.22, 0.2], "images_cell_moment_muB": [3.0, 3.0, 3.0, 3.0, 3.0, 3.0]}, {"minimum_eV": 0.2, "height_A": -1.45, "nearest_neighbours_A": {"Se": [2.52, 2.54, 2.73], "In": [2.59, 2.83, 2.85, 2.89]}}, {"hop": "climbed", "top_eV": 0.61, "images_height_A": [-1.45, -1.1, -1.2, -1.18, -1.97, -3.06], "images_eV": [0.2, 0.13, 0.34, 0.3, 0.61, 0.2], "images_cell_moment_muB": [3.0, 3.0, 3.0, 3.0, 3.0, 3.0], "its_dips_relaxed": [{"minimum_eV": 0.11, "height_A": -1.09, "nearest_neighbours_A": {"Se": [2.65, 2.69, 2.77], "In": [2.65, 2.75, 2.81, 2.87]}}]}, {"minimum_eV": 0.2, "height_A": -3.06, "nearest_neighbours_A": {"Se": [2.44, 2.56, 2.61], "In": [2.67, 2.88]}}], "crosses_this_far_from_the_axis_A": 2.5}, "structures": {"about": "Cartesian positions in Å, from r²SCAN+rVV10, of the guest and of 24 of the sheet's atoms about its way.", "cell": [[16.03, 0.0, 0.0], [-8.015, 13.882, 0.0], [0.0, 0.0, 19.0]], "empty": ["In -1.70 0.98 1.35", "In -1.94 1.12 -1.46", "Se 0.00 0.00 -2.88", "Se -1.94 3.34 2.62", "Se -2.00 3.47 -2.66", "In 0.00 -1.97 1.35", "In 0.00 -2.24 -1.46", "Se 1.92 -3.35 2.62", "Se 2.01 -3.47 -2.66", "In 1.70 0.98 1.35", "In 1.94 1.12 -1.46", "Se 3.86 0.01 2.62", "Se 4.01 0.00 -2.66", "In 0.00 4.62 1.38", "Se 1.94 3.34 2.62", "Se 2.00 3.47 -2.66", "In -5.96 1.16 1.42", "In -6.00 1.16 -1.37", "Se -3.86 0.01 2.62", "Se -4.01 0.00 -2.66", "In -4.00 -2.31 1.38", "In -4.02 -2.32 -1.40", "Se -1.92 -3.35 2.62", "Se -2.01 -3.47 -2.66"], "landing_from_above": ["V -1.23 -0.68 2.81", "In -1.80 1.40 1.14", "In -2.04 1.24 -1.62", "Se -0.03 -0.01 -2.78", "Se -2.05 3.54 2.65", "Se -2.00 3.59 -2.84", "In 0.43 -2.22 1.23", "In 0.06 -2.34 -1.54", "Se 2.11 -3.59 2.71", "Se 2.09 -3.50 -2.78", "In 1.33 0.74 1.61", "In 1.85 1.07 -1.18", "Se 3.82 -0.04 2.66", "Se 3.92 0.01 -2.52", "In 0.00 4.65 1.40", "Se 1.87 3.29 2.64", "Se 1.97 3.39 -2.54", "In -5.98 1.19 1.40", "In -6.00 1.14 -1.40", "Se -3.81 0.04 2.65", "Se -4.07 0.00 -2.78", "In -3.97 -2.26 1.32", "In -3.99 -2.28 -1.46", "Se -1.83 -3.22 2.60", "Se -2.01 -3.49 -2.73"], "landing_from_below": ["V -2.28 -0.83 -3.16", "In -1.68 1.24 1.56", "In -1.94 1.00 -1.24", "Se 0.18 -0.12 -3.01", "Se -1.99 3.55 2.87", "Se -1.98 3.36 -2.53", "In 0.18 -1.89 1.40", "In 0.17 -2.26 -1.41", "Se 2.00 -3.40 2.66", "Se 2.08 -3.54 -2.70", "In 1.66 0.83 1.49", "In 1.90 1.13 -1.33", "Se 3.95 -0.01 2.68", "Se 3.94 0.00 -2.61", "In -0.01 4.64 1.50", "Se 1.94 3.28 2.63", "Se 1.98 3.47 -2.59", "In -5.90 1.17 1.26", "In -5.97 1.08 -1.57", "Se -3.88 0.09 2.62", "Se -4.64 -0.28 -3.42", "In -3.98 -2.19 1.31", "In -4.18 -2.21 -1.48", "Se -1.88 -3.24 2.51", "Se -1.96 -3.38 -2.66"], "deepest_minimum": ["V -0.15 -0.10 -0.11", "In -1.74 1.24 1.56", "In -2.16 1.20 -1.49", "Se -0.04 -0.03 -2.74", "Se -2.02 3.57 2.76", "Se -2.04 3.52 -2.73", "In 0.20 -2.13 1.57", "In -0.04 -2.48 -1.50", "Se 2.08 -3.54 2.76", "Se 2.04 -3.53 -2.74", "In 1.72 1.01 1.51", "In 2.01 1.16 -1.45", "Se 3.91 0.00 2.67", "Se 4.01 -0.02 -2.66", "In -0.01 4.65 1.43", "Se 1.96 3.40 2.68", "Se 1.99 3.48 -2.65", "In -5.97 1.16 1.39", "In -6.04 1.14 -1.40", "Se -3.90 0.06 2.64", "Se -4.11 -0.01 -2.79", "In -3.87 -2.23 1.33", "In -3.97 -2.29 -1.46", "Se -1.90 -3.42 2.64", "Se -2.06 -3.55 -2.80"], "top_of_the_path": ["V -2.18 -0.94 -2.03", "In -1.55 1.24 1.43", "In -1.99 1.61 -1.44", "Se 0.05 -0.04 -2.88", "Se -2.03 3.55 2.81", "Se -1.97 3.77 -2.82", "In 0.25 -1.88 1.52", "In 0.19 -2.34 -1.33", "Se 2.05 -3.48 2.73", "Se 2.06 -3.50 -2.70", "In 1.64 0.82 1.41", "In 1.91 1.12 -1.36", "Se 3.93 -0.01 2.67", "Se 3.96 0.00 -2.63", "In -0.03 4.62 1.49", "Se 1.92 3.26 2.62", "Se 1.98 3.47 -2.60", "In -5.92 1.16 1.30", "In -5.98 1.11 -1.49", "Se -3.80 0.07 2.46", "Se -4.35 -0.37 -2.96", "In -3.96 -2.31 1.38", "In -4.34 -2.63 -1.38", "Se -1.83 -3.30 2.56", "Se -2.06 -3.45 -2.72"]}, "run_times": ["relaxation with r²SCAN+rVV10 in our DFT code (4 atoms): 9 s on 8 vCPUs (AMD EPYC).", "starting structures, relaxed by the learned potential PET-MAD-S 1.6 (63 atoms): 28 s on 4 vCPUs (AMD EPYC).", "r²SCAN+rVV10 relaxations in our DFT code, with searches for lower electronic states, 27 runs (63 to 64 atoms): 47 to 1,997 s each on 16 vCPUs (AMD EPYC, AMD EPYC 9755, Intel Xeon).", "a search for resting places and paths, by the learned potential PET-MAD-S 1.6 (64 atoms): 862 s on 8 vCPUs (AMD EPYC).", "r²SCAN+rVV10 climbing elastic band in our DFT code, with a search for lower electronic states at its top, 4 runs (64 atoms): 1,154 to 2,216 s each on 16 vCPUs (AMD EPYC, AMD EPYC 9755, Intel Xeon).", "single points in our DFT code, with searches for lower electronic states, by r²SCAN+rVV10, rev-vdW-DF2, RPBE, 6 runs (1 to 64 atoms): 73 to 1,088 s each on 16 vCPUs (AMD EPYC, Intel Xeon).", "HSE06+rVV10 single point in our DFT code, started from r²SCAN+rVV10's, with searches for lower electronic states, 4 runs (64 atoms): 35 to 43 s each on one H100.", "single points in our DFT code, with searches for lower electronic states, by r²SCAN+rVV10 (63 atoms): 85 s on 16 vCPUs (AMD EPYC).", "HSE06+rVV10 single point in our DFT code, started from r²SCAN+rVV10's, with searches for lower electronic states, 2 runs (1 to 63 atoms): 24 to 25 s each on one H200.", "r²SCAN+rVV10 relaxation of the solid metal in our DFT code (1 atoms): 11 s on 8 vCPUs (AMD EPYC)."]}